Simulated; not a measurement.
{"material": "amorphous Hf₅₇Al₄₃ oxide", "family": "amorphous high-κ oxides", "design": {"base": "Hf", "second": "Al", "second_percent": 43, "third": null, "third_percent": 0, "fourth": null, "fourth_percent": 0, "nitrogen": 0}, "nominal_atomic_percent": {"Al": 15.44, "Hf": 20.47, "O": 64.09}, "method": "One cell of this glass, which learned potentials quenched from the melt and DFT then relaxed. One cell's values scatter about the glass's. Springs kept the hot anions from pairing. So fast a quench leaves more disorder than a real glass has, and the composition may really crystallise or unmix. VASP then calculated the cells in r²SCAN+rVV10 at one k-point, without spin. A cell counts as relaxed if no force is over 0.15 eV/Å. A learned potential proposes how the ions follow a strain or a field, and directions in which it slides are pinned. That can leave one cell's modulus a fifth too high. The moduli are Voigt's averages, an upper bound. Neighbours are counted within 1.32 times the cation's usual distance to its three nearest anions, and their means are over the cations. The mean bond length averages each kind of bond's median. The formation energy is from the elements' crystals and molecules, whose runs had their own cutoff and k-meshes, with no correction. The electrons' responses are plain r²SCAN's. The spectrum is of independent electrons on a finer mesh, with the empty bands raised by HSE06's shift. Tauc's line is fitted where α is 30,000 to 200,000 per cm, and no gap is given where it ends well below the cells' lowest transitions. The index is at 633 nm, from ε∞ in a finite field, with that spectrum's dispersion.", "check_against_measurements": {"summary": "Against measurements on dense films and bulk glasses of oxides and oxynitrides, this method's mean error, and its root-mean-square error in a change, were: density 1% low and 5% (45 cases); Young's modulus 18% low and 21% (29 cases); index 1% high and 3% (34 cases); dielectric constant κ 3% low and 37% (76 cases); Tauc gap 13% low and 23% (31 cases, and 1 with no value). Over amorphous materials of all sorts, they were 1% high and 2% for 50 bond lengths, and 1% high and 13% for 53 coordination numbers. No formation energy or thermal conductivity was compared.", "properties": {"density": {"bar": "met", "least_change_taken_as_resolved": "12%"}, "Young's modulus": {"bar": "missed, with an error in a change of 21% (23% among films), against a bar of 11% and 64% for predicting no change", "least_change_taken_as_resolved": "26%"}, "refractive index": {"bar": "missed, with an error in a change of 4.1% among films, against a bar of 3.5% and 19% for predicting no change", "least_change_taken_as_resolved": "7%"}, "dielectric constant κ": {"bar": "missed, with an error in a change of 37% (45% among films), against a bar of 15% and 90% for predicting no change", "least_change_taken_as_resolved": "57%"}, "Tauc gap": {"bar": "missed, with an error in a change of 23%, against a bar of 9% and 39% for predicting no change", "least_change_taken_as_resolved": "26%"}, "mean bond length": {"bar": "missed, with an error in a change of 2.7% among films, against a bar of 2% and 22% for predicting no change", "least_change_taken_as_resolved": "4%"}, "mean coordination number": {"bar": "missed, with an error in a change of 13% (15% among films), against a bar of 10% and 69% for predicting no change", "least_change_taken_as_resolved": "17%"}}}, "atoms_in_the_cell": {"Al": 16, "Hf": 21, "O": 66}, "density_g_per_cm3": 7.264, "youngs_modulus_gpa": 170.022, "mean_coordination": 5.595, "mean_bond_length_angstrom": 2.001, "formation_energy_ev_per_atom": -3.543, "static_dielectric_constant": 13.937, "refractive_index": 1.94, "tauc_gap_ev": 5.792, "bulk_modulus_gpa": 147.466, "shear_modulus_gpa": 65.001, "electronic_dielectric_constant": 3.674, "hse06_gap_between_levels_at_gamma_ev": 5.644, "failures": [], "structure_from_the_learned_potential": {"cubic_cell_side_angstrom": 10.622, "positions_angstrom": {"Al": [[2.483, 3.314, 2.692], [10.601, 5.485, 9.702], [3.812, 9.053, 1.459], [7.977, 8.487, 6.765], [8.429, 5.439, 7.242], [7.012, 0.907, 3.9], [4.262, 5.449, 2.337], [5.358, 2.7, 6.043], [4.354, 1.041, 3.486], [9.606, 8.817, 2.357], [0.201, 1.369, 8.259], [9.142, 0.257, 10.615], [9.027, 3.167, 10.046], [8.288, 2.19, 6.893], [3.469, 5.124, 10.157], [6.684, 4.548, 3.697]], "Hf": [[6.272, 7.85, 3.776], [2.571, 4.657, 7.365], [2.074, 9.45, 4.064], [3.142, 6.609, 4.73], [6.63, 0.764, 8.698], [3.726, 0.368, 9.59], [6.967, 5.42, 9.797], [6.671, 8.48, 0.504], [10.473, 4.25, 5.324], [0.797, 9.053, 9.969], [5.282, 9.809, 6.009], [9.698, 2.551, 2.619], [9.704, 0.218, 5.001], [5.661, 2.928, 0.905], [8.926, 5.618, 2.158], [1.674, 2.865, 10.596], [2.073, 1.787, 5.775], [2.316, 9.554, 7.167], [1.533, 6.725, 1.429], [5.116, 6.852, 7.651], [0.133, 7.168, 6.661]], "O": [[6.568, 9.811, 4.315], [0.141, 9.648, 3.434], [0.281, 7.144, 10.37], [6.038, 7.356, 9.494], [3.335, 10.567, 5.538], [2.901, 3.632, 9.136], [6.501, 2.26, 7.314], [10.355, 0.081, 9.346], [2.998, 2.136, 3.869], [6.694, 5.478, 7.745], [4.734, 0.309, 7.83], [1.124, 3.304, 6.66], [5.81, 1.481, 2.512], [4.899, 6.238, 3.755], [1.447, 5.616, 5.614], [9.429, 5.956, 5.738], [9.765, 4.558, 0.6], [3.458, 10.3, 2.725], [2.636, 9.371, 9.142], [1.832, 8.11, 5.689], [8.713, 0.791, 3.141], [9.837, 1.211, 6.85], [3.646, 2.982, 6.455], [2.159, 8.583, 0.893], [8.859, 3.796, 6.536], [8.814, 7.245, 7.703], [4.314, 8.443, 4.623], [7.361, 3.565, 0.042], [0.625, 8.669, 7.928], [5.334, 1.582, 10.067], [3.508, 3.242, 1.223], [4.774, 9.688, 0.117], [4.129, 8.527, 7.193], [2.708, 5.0, 3.163], [1.596, 5.059, 0.081], [8.925, 4.904, 8.984], [5.591, 4.358, 2.321], [7.689, 6.565, 0.674], [0.125, 2.847, 9.297], [0.123, 2.216, 4.468], [1.056, 10.579, 5.541], [5.291, 8.172, 1.978], [7.482, 6.146, 3.552], [5.374, 1.206, 4.976], [6.135, 3.885, 5.121], [5.183, 4.617, 10.285], [1.909, 0.942, 7.761], [3.574, 6.264, 0.97], [2.238, 7.614, 3.167], [8.366, 1.863, 8.846], [9.307, 1.848, 0.717], [8.02, 3.679, 2.813], [6.462, 7.789, 6.031], [1.023, 2.779, 1.909], [7.522, 10.187, 10.285], [10.284, 4.555, 3.357], [4.022, 5.717, 6.314], [10.261, 7.122, 2.332], [7.063, 9.9, 7.358], [0.73, 5.731, 8.049], [3.519, 6.09, 8.679], [9.301, 8.965, 5.713], [7.968, 1.341, 5.346], [2.174, 0.982, 10.617], [7.831, 8.598, 2.312], [9.969, 9.553, 0.823]]}}, "structure_relaxed_by_dft": {"cubic_cell_side_angstrom": 10.617, "positions_angstrom": {"Al": [[2.491, 3.316, 2.704], [10.595, 5.487, 9.701], [3.819, 9.067, 1.441], [7.973, 8.474, 6.761], [8.426, 5.43, 7.239], [7.015, 0.906, 3.899], [4.272, 5.449, 2.344], [5.352, 2.694, 6.05], [4.357, 1.038, 3.49], [9.601, 8.816, 2.352], [0.219, 1.375, 8.251], [9.144, 0.254, 10.595], [9.015, 3.165, 10.035], [8.284, 2.176, 6.9], [3.462, 5.11, 10.164], [6.685, 4.555, 3.702]], "Hf": [[6.268, 7.85, 3.77], [2.568, 4.646, 7.368], [2.081, 9.447, 4.059], [3.134, 6.599, 4.73], [6.617, 0.745, 8.697], [3.702, 0.414, 9.563], [6.959, 5.42, 9.788], [6.664, 8.477, 0.498], [10.464, 4.244, 5.327], [0.805, 9.053, 9.96], [5.281, 9.803, 6.0], [9.7, 2.555, 2.612], [9.704, 0.219, 5.005], [5.656, 2.934, 0.899], [8.918, 5.623, 2.155], [1.636, 2.879, 10.609], [2.062, 1.783, 5.764], [2.318, 9.547, 7.158], [1.534, 6.738, 1.425], [5.1, 6.846, 7.652], [0.132, 7.174, 6.645]], "O": [[6.564, 9.812, 4.304], [0.132, 9.643, 3.44], [0.279, 7.145, 10.369], [6.025, 7.35, 9.491], [3.331, 10.56, 5.525], [2.892, 3.612, 9.146], [6.497, 2.249, 7.315], [10.362, 0.082, 9.327], [3.0, 2.126, 3.873], [6.686, 5.479, 7.737], [4.731, 0.303, 7.815], [1.117, 3.295, 6.663], [5.81, 1.489, 2.518], [4.905, 6.243, 3.76], [1.436, 5.614, 5.613], [9.417, 5.951, 5.736], [9.769, 4.537, 0.608], [3.47, 10.296, 2.721], [2.643, 9.389, 9.136], [1.836, 8.104, 5.675], [8.71, 0.794, 3.138], [9.845, 1.213, 6.847], [3.64, 2.98, 6.461], [2.169, 8.59, 0.887], [8.853, 3.788, 6.544], [8.808, 7.233, 7.702], [4.31, 8.445, 4.616], [7.36, 3.57, 0.051], [0.64, 8.646, 7.93], [5.334, 1.578, 10.064], [3.504, 3.256, 1.224], [4.768, 9.71, 0.098], [4.127, 8.518, 7.181], [2.731, 4.992, 3.193], [1.592, 5.06, 0.085], [8.918, 4.901, 8.988], [5.611, 4.372, 2.313], [7.688, 6.564, 0.671], [0.115, 2.85, 9.28], [0.127, 2.205, 4.466], [1.059, 10.567, 5.545], [5.28, 8.167, 1.964], [7.483, 6.151, 3.55], [5.373, 1.204, 4.981], [6.118, 3.879, 5.115], [5.177, 4.607, 10.277], [1.927, 0.945, 7.76], [3.565, 6.25, 0.98], [2.24, 7.614, 3.161], [8.353, 1.855, 8.844], [9.315, 1.844, 0.709], [8.029, 3.687, 2.827], [6.458, 7.787, 6.019], [1.03, 2.782, 1.933], [7.526, 10.173, 10.27], [10.286, 4.558, 3.358], [4.006, 5.716, 6.316], [10.258, 7.122, 2.33], [7.062, 9.89, 7.34], [0.722, 5.72, 8.047], [3.512, 6.074, 8.685], [9.316, 8.947, 5.725], [7.969, 1.335, 5.348], [2.147, 0.992, 10.616], [7.824, 8.596, 2.303], [9.971, 9.549, 0.817]]}}, "run_times": ["melt and quench on the learned potential PET-MAD-S 1.6 (with VASP's single points, to correct its pressure), 4 runs (103 atoms): 2,897 to 6,478 s each on 4 vCPUs (AMD EPYC, Intel Xeon).", "r²SCAN+rVV10 relaxation in VASP, 6 runs (103 atoms): 232 to 1,431 s each on 16 vCPUs (AMD EPYC, Intel Xeon).", "r²SCAN response to a field in VASP, 4 runs (103 atoms): 755 to 1,940 s each on 16 vCPUs (AMD EPYC, Intel Xeon).", "r²SCAN+rVV10 force constants in VASP, 4 runs (103 atoms): 427 to 759 s each on 16 vCPUs (AMD EPYC, Intel Xeon).", "r²SCAN+rVV10 elastic constants in VASP, 6 runs (103 atoms): 656 to 1,142 s each on 16 vCPUs (AMD EPYC, Intel Xeon).", "HSE06 levels in VASP, 4 runs (103 atoms): 126 to 243 s each on 16 vCPUs (AMD EPYC, Intel Xeon).", "r²SCAN optical spectrum in VASP, 4 runs (103 atoms): 424 to 950 s each on 16 vCPUs (AMD EPYC, Intel Xeon).", "melt and quench on the learned potential PET-MAD-S 1.6, 2 runs (103 atoms): 4,311 to 4,903 s each on 4 vCPUs (Intel Xeon)."]}